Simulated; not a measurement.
{"formula": "Ag2Zr(BO3)2", "space_group": "C2/m", "property": "effective masses", "method": {"name": "r²SCAN without spin–orbit coupling or phonons, as the bare bands' conductivity masses, averaged over each edge's carriers at 300 K", "program": "The DFT code and BoltzTraP2 26.3.1", "known_error": "In our tests against HSE06 with spin–orbit coupling, r²SCAN's mean masses were 8% off for the electrons of 12 semiconductors and 13% off for the holes of nine, which were mostly too light."}, "notes": ["A carrier's mass is the harmonic mean over directions.", "The distance to the next band is the least at one k-point, among the states within 0.1 eV of the edge.", "Coordinates of k are in the reciprocal axes of the conventional cell.", "The remaining notes are on the crystal's structure and ground state.", "r²SCAN puts Cu's and Ag's filled d levels too high, so such a compound's gap is typically 0.8 to 1.5 eV too narrow, and can close."], "values": {"electron_mass_mₑ": 0.45, "electron_masses_by_direction_mₑ": {"at 5° from c": 0.41, "along b": 0.42, "at 5° from the normal to the bc plane": 0.54}, "electron_density_of_states_mass_mₑ": 0.44, "effective_density_of_conduction_states_at_300_K_per_cm3": 7.4e+18, "conduction_bottom_at": "Γ", "distance_to_the_next_conduction_band_eV": 2.21, "hole_mass_mₑ": 2.3, "hole_masses_by_direction_mₑ": {"along b": 1.2, "at 4° from the normal to the bc plane": 2.9, "at 4° from c": 5.6}, "hole_density_of_states_mass_mₑ": 3.9, "effective_density_of_valence_states_at_300_K_per_cm3": 1.9e+20, "valence_top_at": "near k = (0.74, 0, −0.6)", "distance_to_the_next_valence_band_eV": 0.07}, "structure": {"cell": {"a": 9.078, "b": 5.266, "c": 6.596, "beta": 124.36}, "sites": [["Ag", "4i", 0.1889, 0, 0.6348], ["Zr", "2a", 0, 0, 0], ["B", "4i", 0.4375, 0, 0.2256], ["O", "4i", 0.2744, 0, 0.1885], ["O", "8j", 0.0232, 0.2756, 0.2457]], "relaxed_in": "r²SCAN", "starting_structure": "a calculated one from the Alexandria database"}, "ground_state": {"method": "r²SCAN", "program": "dft", "energy_above_hull_meV_per_atom": 50, "magnetic_order": "none"}, "run_times": {"this_property": ["r²SCAN single point with band energies, 2 runs (11 atoms, 75 k-points): 6 s (bands at 1 k-point) and 17 s (bands at 116 k-points) on 4 vCPUs (AMD EPYC).", "r²SCAN single point with band energies, 4 runs (11 atoms, 75 k-points): from 6 s (bands at 290 k-points) to 8 s (bands at 320 k-points) on 16 vCPUs (AMD EPYC), summing to 28 s.", "BoltzTraP2, band interpolation and Boltzmann transport (11 atoms, 4 bands, 621 irreducible k-points): 11 s on 4 vCPUs (Intel Xeon).", "Together these used 9.7 vCPU-minutes."]}}